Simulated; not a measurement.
{"formula": "V4Cr", "space_group": "R-3m", "property": "orbital make-up of the electronic states", "method": {"name": "r²SCAN, with Löwdin's projections of the states", "program": "our DFT code", "known_error": "In our tests on 61 crystals, our DFT code and VASP agreed within 0.05 eV on a centre and 1 point on a share nine times in ten, but another choice of orbitals often changes a share by 10 to 60% of itself, and typically moves a centre by 0.1 eV, or by 0.3 for an early metal's d and 0.7 for a metal's p."}, "notes": ["Our DFT code projects the states on free atoms' orbitals, made orthogonal by Löwdin's method, and our own script averages over energy, so counts and shares are approximate.", "A shell's centre is the mean energy of the middle 80% of its filled states, over all its element's atoms, and its marks are the means around their 10% and 90% points. Its count includes its share of the bonds, so a formally empty shell has one too.", "Energies are from the Fermi level, and states are counted down to −17 eV. A shell may have gaps between its marks, so its centre is a mean and needn't be a level. Weight in a distant band can pull a mark far out, and the centre too.", "Densities of states are of both spins, and are converged to about 5%, except beside narrow peaks and in dips. Those at the Fermi level are averaged over about 0.1 eV, so beside a steep edge they take in its tail.", "The rest of the states lies in shells that aren't named, such as most elements' outer s, or in no orbital, as between the atoms. Most metals' empty p shells aren't projected on, so their neighbours' counts and shares take in part of that weight.", "The remaining notes are on the crystal's structure and ground state.", "r²SCAN puts the magnetic metals Cr, Fe and Co too low in energy beside many of their compounds, so one that has been made can seem unstable, most of all where that element is among its competing phases."], "caution": "The crystal's structure or ground state is in some doubt; see the notes after the results.", "structure": {"cell": {"a": 4.199, "c": 12.702}, "sites": [["V", "6c", 0, 0, 0.1937], ["V", "6c", 0, 0, 0.398], ["Cr", "3a", 0, 0, 0]], "relaxed_in": "r²SCAN", "starting_structure": "a guess, made by putting other elements into another crystal's structure, and relaxing or resizing it with learned potentials"}, "values": {"filled_shells": {"V 3d": {"electrons_per_atom": 4.0, "centre_eV": -1.52, "lower_mark_eV": -3.1, "upper_mark_eV": -0.3}, "Cr 3d": {"electrons_per_atom": 5.3, "centre_eV": -1.54, "lower_mark_eV": -3.0, "upper_mark_eV": -0.4}}, "states_at_the_fermi_level_per_eV_per_atom": 1.13, "mean_states_per_eV_per_atom_in_ranges_from_the_fermi_level": {"−1.5 to 0 eV": 1.71, "−0.3 to 0 eV": 1.28, "0 to 0.3 eV": 0.99, "0 to 1.5 eV": 0.74}, "shares_at_the_fermi_level_percent": {"V 3d": 73, "Cr 3d": 14, "the rest": 13}, "states_at_the_fermi_level_per_eV_per_atom_of_its_element": {"V 3d": 1.03, "Cr 3d": 0.8}}, "ground_state": {"method": "r²SCAN", "program": "our DFT code", "energy_above_hull_meV_per_atom": 17, "magnetic_order": "ferrimagnetic", "kind_of_order_is_decided_in_this_method": false}, "notes_on_the_results": {"notes": ["Within 1.5 eV of the Fermi level the density of states, per eV and atom and averaged over about 0.1 eV, is highest (2.22) at −1.40 eV. It stays above half of that from −1.68 to +0.03 eV. Within 1.5 eV of the Fermi level it is lowest (0.49) at +0.70 eV.", "The remaining notes are on the crystal's structure and ground state.", "The magnetic order is undecided, since the lowest states are too close to rank with confidence. DFT often gives a metal weak moments that the real one lacks, so this one's may not be real."]}, "run_times": {"this_property": ["Our DFT code, r²SCAN single point with density of states, 2 runs (5 atoms, 10×10×10 k-mesh, 19×19×19 k-mesh for the density of states, spin-polarised): 27 to 61 s each on 16 vCPUs (AMD EPYC)."]}}